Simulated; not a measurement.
{"material": "perovskite SrTiO₃ with 2 In for Ti and 1 O vacancy in 8 formula units, in the lowest arrangement found, stress-free", "wanted": "its permittivity, soft modes and gap, as a capacitor's dielectric", "series": ["perovskite SrTiO₃ with 2 M for Ti and 1 O vacancy in 8 formula units, in the lowest arrangement found, stress-free: M changes", "perovskite SrTiO₃ with n times 2 In for Ti and 1 O vacancy, in the lowest arrangement found, stress-free: the share changes", "perovskite ATiO₃ with 2 In for Ti and 1 O vacancy in 8 formula units, in the lowest arrangement found, stress-free: A changes", "perovskite SrMO₃ with 2 In for M and 1 O vacancy in 8 formula units, in the lowest arrangement found, stress-free: M changes"], "method": "Plane-wave PAW DFT in VASP 6.6.1 (a patched build, r10), at 0 K and without spin, in a neutral periodic cell, Sr₈Ti₆In₂O₂₃. It has a cutoff of 600 eV, mostly the GW potentials, a correction for Pulay stress, and 8 k-points, moved a quarter of a step off Γ. The learned potential PET-MAD relaxed all 11 distinct arrangements of the added and missing atoms. It then searched for distortions from 188 shaken starts, and PBEsol relaxed its lowest 4 minima and went on from the lowest. The arrangements had two searches, of which the second and longer favoured symmetric ones, and replaced the first only if PBEsol put it 3 meV per formula unit lower. Each functional relaxed the atoms and the lattice itself, and went on downhill wherever a vibration at Γ was unstable, alone or with a strain, whose stiffness was taken from the learned potential. So only distortions with this cell's period were tried. Force constants are by central differences: along all 114 directions in PBEsol, and along the soft and polar ones (19 in r²SCAN+rVV10 and 24 in the LDA) in the others, with PBEsol's between the rest. Optical permittivities and Born charges are by perturbation theory, which VASP doesn't have for meta-GGAs. So each permittivity that is labelled r²SCAN+rVV10 has that functional's structure and forces, but PBEsol's optical part and Born charges on that structure. For fields of 1 MV/cm, the atoms are relaxed at fixed strain under the field's forces on their zero-field Born charges, with the symmetry that the field leaves. Gaps are on a finer mesh through Γ. A hybrid's is for the r²SCAN+rVV10 structure, as PBEsol's gap there plus the hybrid's change from it on a coarse mesh. The dielectric-dependent hybrid is PBE0 with its share of exact exchange set to 1 over PBEsol's mean optical permittivity there.", "definitions": "Permittivities are relative and at fixed strain, for one domain with classical ions at 0 K, and have no part from moving walls, hopping defects or carriers. a, b and c are the conventional axes of the ideal perovskite structure, as this cell deforms them. Where it shears them, values along a, b and c are along the three perpendicular directions that lie nearest to them. A mean is a third of the trace. A numerical range is for every force constant being 0.1 eV/Å² stiffer or softer, and a permittivity is given as over a value where a direction that carries a dipole is too flat to resolve. The permittivity between two fields is the change in electric displacement over the change in field, each applied to the relaxed cell. An axis's soft mode is the lowest transverse vibration that gives at least a tenth of the ions' permittivity along it, or else the one that gives most. Where several give about a tenth, a slight change in the forces can change which that is. A negative frequency is an imaginary one. A polar distortion is one that allows a polarisation which the ions on their ideal sites wouldn't, and may be only a dopant's off-centring. Shifts are from the nearest ideal sites, less the anions' mean shift. Their polarisation has no part from the electrons, and includes that of the atoms that move around a dopant or vacancy, which isn't ferroelectricity. Space groups hold within 0.012 Å, and coordinations are Hoppe's effective ones. A cell's framework is the bonds of the cations on Ti's sites, up to 1.3 times each one's mean length. The cell counts as its phase while it keeps most of the ideal framework's bonds, gains few others, and keeps roughly its shape, so it may be tilted, distorted, or rebuilt around a dopant.", "known_errors": ["Against measurements, where the first method is judged by marks that were set beforehand. In these checks alone, a cell with any polar distortion counts as having a 1/ε of 0, since none of the measured crystals is ferroelectric.", "1/ε of titanates and KTaO₃ at room temperature, in r²SCAN+rVV10, PBEsol and the LDA: 5 values are off by a mean 46%, 61% and 32%, or with signs −43%, −61% and −12% (mark 20%). That misses. Scored again afterwards, with each polar cell's own permittivity: 5 values are off by a mean 36%, 42% and 32%, or with signs −33%, −41% and −12%.", "1/ε of rutile, titanates and BaZrO₃ under 50 K, in r²SCAN+rVV10, PBEsol and the LDA: 6 values are off by a mean 32%, 49% and 31%, or with signs −27%, −49% and −2.7% (mark 20%). That misses.", "1/ε between undoped oxides or their axes, in r²SCAN+rVV10, PBEsol and the LDA: 20 changes are off by 23%, 24% and 26% of their mean size (mark 50%); the sign is right in 20, 20 and 20 of 20 (mark 80%). That passes. Scored again afterwards, with each polar cell's own permittivity: 20 changes are off by 24%, 26% and 26% of their mean size; the sign is right in 20, 19 and 20 of 20.", "1/ε with doping or alloying, in rutile, perovskites and MgO, where Al in rutile has only a sign, in r²SCAN+rVV10, PBEsol and the LDA: 7 changes are off by 132%, 122% and 136% of their mean size (mark 50%); the sign is right in 8, 5 and 7 of 10 (mark 80%). That misses. Scored again afterwards, with each polar cell's own permittivity: 7 changes are off by 62%, 72% and 63% of their mean size; the sign is right in 8, 6 and 7 of 10.", "Whether a crystal, alloy or strained film is ferroelectric when cold, in r²SCAN+rVV10, PBEsol and the LDA: it's right in 17, 15 and 17 of 19 (mark 80%). That passes.", "SrTiO₃'s permittivity between ±1 MV/cm at room temperature, from a fit that is probably extrapolated, and which of two directions in rutile a field lowers more, in r²SCAN+rVV10, PBEsol and the LDA: 1 value is off by 39%, 54% and 17%, or with signs 39%, 54% and 17% (mark 30%); the sign is right in 1, 1 and 1 of 1 (mark 100%). That misses.", "Undoped oxides' soft modes at room temperature, in r²SCAN+rVV10, PBEsol and the LDA: 11 values are off by a mean 17%, 27% and 15%, or with signs −14%, −27% and −9% (mark 15%). That misses.", "Undoped oxides' lattice constants at room temperature, in r²SCAN+rVV10, PBEsol and the LDA: 12 values are off by a mean 0.2%, 0.3% and 1.2%, or with signs −0.2%, −0.3% and −1.2% (mark 0.5%). That passes.", "Undoped oxides' optical permittivity, which for the first method is PBEsol's on its structure, in r²SCAN+rVV10, PBEsol and the LDA: 7 values are off by a mean 15%, 16% and 15%, or with signs 15%, 16% and 15% (mark 10%). That misses.", "Undoped oxides' gaps, mostly optical ones, in HSE06, the dielectric-dependent hybrid, r²SCAN+rVV10, PBEsol and the LDA: 18 values are off by a mean 8%, 6%, 29%, 42% and 40%, or with signs −2.6%, 3.0%, −29%, −42% and −40% (mark 10%); 11 changes are off by 38%, 20%, 38%, 48% and 43% of their mean size (mark 50%); the sign is right in 10, 11, 10, 9 and 10 of 11 (mark 80%). That passes.", "Undoped SrTiO₃ is slightly ferroelectric here in r²SCAN+rVV10 and PBEsol, but not in the LDA, so a change that undoes this can raise its permittivity. The real crystal isn't polar even when cold, because of its ions' quantum motion, which is left out here.", "A ferroelectric cell's permittivity is that of one frozen domain. So a dopant or strain that makes it more polar can lower it here, and yet raise it at room temperature, by bringing the Curie point nearer. No such permittivity has a check against measurements.", "A finer k-mesh moved a soft mode's force constant by up to 0.1 eV/Å² in rutile, anatase and SrTiO₃, which is about 3% of a permittivity of 100, and 30% of one of 1,000. Equivalent axes can differ by as much. Four cases were repeated whole on finer meshes, which moved their gaps by under 1%.", "In the first 63 repeats in Quantum ESPRESSO, with other potentials, PBEsol's 1/ε differed by a median 3%. Soft crystals differed more: KTaO₃'s permittivity was about 330 here and 2,500 there, and BaO's 109 and 75.", "A doped cell is one arrangement, and not an average over them. So the arrangement, and the cell's shape, can decide the sign of a change, and of a trend with the share.", "The learned potential slightly favours polar forms. Of the first 135 cells that were searched again from another seed, two ended lower, by 1 and 4 meV per formula unit. "], "doubts": ["Some of these results are doubtful; see the notes after them."], "static_permittivity_along_a_b_c": {"r²SCAN+rVV10": [139, 101, 45.3], "PBEsol": [129, 124, 44.0], "LDA": [96.8, 89.9, 62.2]}, "mean_static_permittivity": {"r²SCAN+rVV10": 95.1, "PBEsol": 99.0, "LDA": 83.0}, "principal_static_permittivities": {"r²SCAN+rVV10": [43.0, 103, 139], "PBEsol": [40.3, 124, 133], "LDA": [54.0, 94.6, 100]}, "optical_permittivity_along_a_b_c": {"PBEsol on the r²SCAN+rVV10 structure": [5.45, 5.24, 5.31], "PBEsol": [5.43, 5.23, 5.27], "LDA": [5.47, 5.28, 5.37]}, "along a (the most polarisable axis in PBEsol)": {"static_permittivity's_numerical_range": {"r²SCAN+rVV10": [128, 154], "PBEsol": [118, 150], "LDA": [90.9, 105]}, "permittivity_between_fields_of_±1_MV_per_cm": {"r²SCAN+rVV10": 98.9, "PBEsol": 104, "LDA": 83.3}, "polarisation_gained_in_each_field_uC_per_cm2": {"r²SCAN+rVV10": [9.88, 7.46], "PBEsol": [11.04, 7.27], "LDA": [7.79, 6.78]}, "energy_stored_in_each_field_J_per_cm3": {"r²SCAN+rVV10": [4.14, 3.15], "PBEsol": [4.81, 3.17], "LDA": [3.65, 3.12]}}, "soft_mode_along_a_b_c_per_cm": {"r²SCAN+rVV10": [82, 50, 50], "PBEsol": [76, 40, 40], "LDA": [163, 44, 44]}, "its_share_of_the_ions'_permittivity": {"r²SCAN+rVV10": [0.28, 0.19, 0.11], "PBEsol": [0.19, 0.25, 0.16], "LDA": [0.11, 0.17, 0.14]}, "the_cell's_lowest_and_highest_optical_vibration_per_cm": {"PBEsol": [40, 831]}, "gap_eV": {"r²SCAN+rVV10": 2.45, "PBEsol": 2.09, "LDA": 2.02, "HSE06": 3.61, "dielectric-dependent hybrid": 3.78}, "dielectric-dependent_hybrid's_share_of_exact_exchange": 0.188, "space_group": {"r²SCAN+rVV10": "P1, with a polar distortion", "PBEsol": "P1, with a polar distortion", "LDA": "P1, with a polar distortion"}, "a_b_c_A": {"r²SCAN+rVV10": [3.916, 3.942, 4.003], "PBEsol": [3.907, 3.942, 4.0], "LDA": [3.87, 3.901, 3.955]}, "angles_deg": {"r²SCAN+rVV10": [90.1, 90.0, 89.8], "PBEsol": [90.1, 90.1, 89.7], "LDA": [90.2, 90.0, 89.7]}, "volume_per_formula_unit_A3": {"r²SCAN+rVV10": 61.78, "PBEsol": 61.6, "LDA": 59.72}, "mean_polar_shift_of_Ti_along_a_b_c_A": {"r²SCAN+rVV10": [-0.022, 0.034, 0.078], "PBEsol": [-0.03, 0.035, 0.088], "LDA": [-0.021, 0.038, 0.065]}, "polarisation_of_the_ions'_shifts_by_formal_charges_uC_per_cm2": {"r²SCAN+rVV10": 10.4, "PBEsol": 12.4, "LDA": 9.9}, "mean_angle_at_the_anions_that_join_octahedra_deg": {"r²SCAN+rVV10": 167.1, "PBEsol": 165.2, "LDA": 165.2}, "what_explains_them_in_r²SCAN+rVV10": {"by_element": {"Sr": {"mean_bond_A": 2.719, "shortest_bond_A": 2.493, "coordination": 10.0, "largest_shift_A": 0.2, "mean_PBEsol_born_charge_along_a_b_c_e": [2.46, 2.58, 2.54]}, "In": {"mean_bond_A": 2.104, "shortest_bond_A": 2.056, "coordination": 5.4, "largest_shift_A": 0.09, "mean_PBEsol_born_charge_along_a_b_c_e": [3.89, 3.29, 4.18]}, "Ti": {"mean_bond_A": 1.934, "shortest_bond_A": 1.779, "coordination": 5.5, "largest_shift_A": 0.21, "mean_PBEsol_born_charge_along_a_b_c_e": [6.44, 5.91, 5.94]}, "O": {"largest_shift_A": 0.72, "mean_PBEsol_born_charge_along_a_b_c_e": [-2.87, -2.73, -2.8]}}, "framework's_bonds": {"ideal": 46, "lost": 0, "new": 0}, "cations_on_the_sites_beside_each_anion_vacancy": ["In Ti"], "valence_edge": {"over_the_mean_potential_at_the_oxygen_cores_eV": 122.11, "elements'_shares": {"O": 0.97}}, "conduction_edge": {"over_the_mean_potential_at_the_oxygen_cores_eV": 124.56, "elements'_shares": {"Ti": 0.94}}}, "changes": {"from": "perovskite SrTiO₃, stress-free", "1000 over the mean static permittivity": {"r²SCAN+rVV10": 9.0, "PBEsol": 7.0, "LDA": 10.6, "methods_agree_on_the_sign": "yes"}, "the permittivity between fields of ±1 MV/cm along the most polarisable axis": {"r²SCAN+rVV10": -140.1, "PBEsol": -163.0, "LDA": -111.7, "methods_agree_on_the_sign": "yes"}, "the gap, in eV": {"r²SCAN+rVV10": 0.07, "PBEsol": -0.03, "LDA": 0.04, "HSE06": 0.12, "dielectric-dependent hybrid": 0.36, "methods_agree_on_the_sign": "no"}}, "r²SCAN+rVV10_structure": {"cell_A": [[7.831, 0.015, -0.003], [0.015, 7.883, -0.006], [-0.003, -0.006, 8.006]], "fractional_positions": {"Sr": "0.0035 0.9968 0.9877; 0.0017 0.9980 0.5159; 0.0056 0.5051 0.9912; 0.0087 0.5068 0.5155; 0.4855 0.0030 0.9869; 0.4895 0.0051 0.5182; 0.4895 0.4977 0.9975; 0.4910 0.4992 0.5132", "In": "0.2433 0.2408 0.2490; 0.7503 0.7452 0.2510", "Ti": "0.2445 0.2530 0.7495; 0.2475 0.7488 0.2613; 0.2490 0.7507 0.7581; 0.7580 0.2704 0.2612; 0.7489 0.2472 0.7613; 0.7449 0.7508 0.7493", "O": "0.2315 0.2458 0.9854; 0.9704 0.1640 0.2529; 0.3028 0.9805 0.2529; 0.2605 0.2558 0.5104; 0.9981 0.2671 0.7326; 0.2417 0.0013 0.7449; 0.2559 0.7528 0.9914; 0.0086 0.7974 0.2399; 0.2075 0.5051 0.2426; 0.2407 0.7438 0.5010; 0.9984 0.7439 0.7547; 0.2589 0.5034 0.7530; 0.7677 0.2596 0.9934; 0.5239 0.2488 0.2229; 0.7350 0.2409 0.4936; 0.5000 0.2466 0.7611; 0.7591 0.0108 0.7550; 0.7364 0.7712 0.9906; 0.4929 0.6951 0.2557; 0.8116 0.4895 0.2592; 0.7519 0.7844 0.5086; 0.4968 0.7639 0.7404; 0.7383 0.5100 0.7409"}}, "notes_on_the_results": {"doubts": ["In r²SCAN+rVV10, PBEsol and the LDA the cell is polar, so its permittivity may be a frozen ferroelectric's, and far from that at room temperature."]}, "run_times": ["a search with the learned potential PET-MAD (39 atoms): 371 s on 16 vCPUs (AMD EPYC).", "a search with the learned potential PET-MAD (39 atoms): 329 s on 32 vCPUs (Intel Xeon).", "PBEsol relaxation in VASP, 6 runs (39 atoms): 349 to 1,478 s each on 32 vCPUs (AMD EPYC, Intel Xeon).", "PBEsol forces on displaced atoms in VASP, 13 runs (39 atoms): 1,375 to 2,576 s each on 32 vCPUs (AMD EPYC, Intel Xeon).", "r²SCAN+rVV10 relaxation in VASP, 2 runs (39 atoms): 1,070 to 1,431 s each on 32 vCPUs (AMD EPYC).", "PBEsol permittivity and Born charges by perturbation theory in VASP, 2 runs (39 atoms): 4,893 to 5,216 s each on 32 vCPUs (AMD EPYC).", "r²SCAN+rVV10 forces on displaced atoms in VASP, 7 runs (39 atoms): 1,132 to 1,634 s each on 32 vCPUs (AMD EPYC, Intel Xeon).", "r²SCAN+rVV10 relaxation under constant forces in VASP, 4 runs (39 atoms): 1,125 to 2,316 s each on 32 vCPUs (AMD EPYC).", "r²SCAN+rVV10 levels on a fine mesh in VASP (39 atoms): 1,140 s on 32 vCPUs (AMD EPYC).", "PBEsol relaxation under constant forces in VASP, 2 runs (39 atoms): 571 to 733 s each on 32 vCPUs (AMD EPYC).", "PBEsol levels on a fine mesh in VASP, 2 runs (39 atoms): 666 to 910 s each on 32 vCPUs (AMD EPYC).", "LDA relaxation in VASP (39 atoms): 573 s on 32 vCPUs (AMD EPYC).", "LDA forces on displaced atoms in VASP, 7 runs (39 atoms): 316 to 1,537 s each on 32 vCPUs (AMD EPYC).", "LDA permittivity and Born charges by perturbation theory in VASP (39 atoms): 4,147 s on 32 vCPUs (AMD EPYC).", "LDA relaxation under constant forces in VASP, 2 runs (39 atoms): 499 to 593 s each on 32 vCPUs (AMD EPYC).", "LDA levels on a fine mesh in VASP (39 atoms): 695 s on 32 vCPUs (AMD EPYC).", "HSE06 single point in VASP (39 atoms): 994 s on 32 vCPUs (Intel Xeon).", "dielectric-dependent hybrid single point in VASP (39 atoms): 1,324 s on 32 vCPUs (AMD EPYC)."]}